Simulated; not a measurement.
{"formula": "PdAg2Au3", "space_group": "P2_1/m", "property": "Mössbauer parameters", "of": {"nucleus": "197Au"}, "method": {"name": "r²SCAN", "program": "dft", "known_error": "Those of linear gold(I) were 11 to 38% too small, and those of square-planar gold(III) up to 1.9 mm/s off, most of all where the measured one is near zero."}, "notes": ["Spin–orbit coupling is left out, which can move the gradients at and beside Au. In our tests it moved some heavy elements' by next to nothing, and Bi's in Bi₂Se₃ by over half."], "caution": "Some of these results are doubtful; see the notes after them.", "structure": {"cell": {"a": 5.792, "b": 4.05, "c": 8.663, "beta": 90.49}, "sites": [["Pd", "2e", 0.1235, 0.25, 0.2494], ["Ag", "2e", 0.1235, 0.25, 0.5825], ["Ag", "2e", 0.6271, 0.25, 0.9161], ["Au", "2e", 0.1219, 0.25, 0.9153], ["Au", "2e", 0.6247, 0.25, 0.2496], ["Au", "2e", 0.6293, 0.25, 0.586]], "relaxed_in": "r²SCAN", "starting_structure": "a calculated one from the Alexandria database"}, "values": {"sites": {"Au1": {"isomer_shift_mm_per_s": null, "quadrupole_splitting_mm_per_s": 0.41, "Vzz_1e21_V_per_m2": 3.81, "asymmetry": 0.18, "Vzz_axis": "at 53° to its shortest bond (to Pd)"}, "Au2": {"isomer_shift_mm_per_s": null, "quadrupole_splitting_mm_per_s": -0.68, "Vzz_1e21_V_per_m2": -6.45, "asymmetry": 0.06, "Vzz_axis": "at 74° to its shortest bond (to Ag)"}, "Au3": {"isomer_shift_mm_per_s": null, "quadrupole_splitting_mm_per_s": 0.47, "Vzz_1e21_V_per_m2": 4.42, "asymmetry": 0.24, "Vzz_axis": "at 54° to its shortest bond (to Ag)"}}}, "ground_state": {"method": "r²SCAN", "program": "dft", "energy_above_hull_meV_per_atom": 1, "magnetic_order": "none"}, "notes_on_the_results": {"notes": ["The parameters are for atoms at rest. Velocities are for the γ ray of 77.3 keV. The splitting has the sign of eQVzz, for the ground level's tabulated quadrupole moment Q of +547 mb (Stone, IAEA, INDC(NDS)-0833, 2021). A site's number counts its element's sites in the structure's order.", "At Au1 the isomer shift comes out as +0.54 mm/s.", "At Au2 the isomer shift comes out as +0.39 mm/s.", "At Au2, a coarser mesh of k-points changes the quadrupole splitting by 0.06 mm/s.", "At Au3 the isomer shift comes out as +0.41 mm/s.", "At Au3, a coarser mesh of k-points changes the quadrupole splitting by 0.03 mm/s.", "By Löwdin's projections in the DFT code, Au1's d orbitals hold 9.78 electrons, and dxy + dx²−y² − (dxz + dyz)/2 − dz² is −0.01, with z along the axis of Vzz; Au2's d orbitals hold 9.78 electrons, and dxy + dx²−y² − (dxz + dyz)/2 − dz² is +0.01, with z along the axis of Vzz; Au3's d orbitals hold 9.78 electrons, and dxy + dx²−y² − (dxz + dyz)/2 − dz² is 0.00, with z along the axis of Vzz. These counts move charge from anions to cations, so they compare only between sites with like neighbours, and to about 0.03 electron. A positive imbalance makes Vzz more positive, but uneven p orbitals, which aren't counted, often outweigh it.", "The isomer shift is against a source in Pt, from the density at the nucleus by a straight line that is fitted to the measured shifts of 12 sites. It misses those by nearly a fifth of their range, so the shift isn't given as a value."]}, "run_times": {"this_property": ["r²SCAN single point with electric field gradients (12 atoms, 880 k-points): 54 s on 16 vCPUs (Intel Xeon).", "r²SCAN single point with electric field gradients on a coarser k-mesh as a check (12 atoms, 420 k-points): 31 s on 4 vCPUs (Intel Xeon).", "r²SCAN single point (12 atoms, 420 k-points): 26 s on 16 vCPUs (AMD EPYC).", "Together these used 23 vCPU-minutes."]}}